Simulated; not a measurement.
{"formula": "SmTmS3", "space_group": "Pnma", "property": "refractive index and optical absorption", "method": {"name": "r²SCAN by independent particles, moved to HSE06's gap, without excitons, local fields, phonons or spin–orbit coupling", "program": "our DFT code", "known_error": "We have no test with 4f electrons held in the core, and in our tests on 54 other crystals with direct gaps over 1.2 eV, it missed the refractive index measured below the gap by 3% on average."}, "notes": ["The 4f electrons of Sm and Tm are held in the core, so every transition from or to them is missing, and the real crystal can absorb light below these onsets.", "The onsets share the error of HSE06's gap. In our tests on six semiconductors with 4f electrons in the core, HSE06's gap was narrower than the measured one, mostly an edge of absorption, by 0.35 eV on average and by up to 0.6.", "The remaining notes are on the crystal's structure and ground state.", "Sm and Tm are calculated as trivalent, with their 4f electrons held in the core, so those moments and levels are left out. Their PAW files are pslibrary's, regenerated with an added f projector that was set by agreement with VASP.", "Sm's empty 4f level may really lie below the conduction band, and narrow the gap. Tm's empty 4f level may really lie below the conduction band, and narrow the gap."], "caution": "Some of these results are doubtful; see the notes after them.", "values": {"refractive_index_at_long_wavelengths": 2.64, "electronic_permittivity": 6.97, "refractive_index_at_589_nm": 2.85, "refractive_index_at_589_nm_by_polarisation": {"along a": 2.83, "along b": 2.85, "along c": 2.86}, "birefringence_at_long_wavelengths": 0.036, "birefringence_at_589_nm": 0.029, "abbe_number": null, "onset_of_direct_absorption_at_1_per_μm_eV": 2.02, "onset_above_band_gap_eV": 0.55, "onset_of_direct_absorption_at_10_per_μm_eV": 3.08, "direct_absorption_at_589_nm_per_μm": 1.0, "efficiency_of_an_ideal_solar_cell_0.5_μm_thick_by_direct_absorption_percent": 13.0}, "structure": {"cell": {"a": 7.314, "b": 3.918, "c": 15.191}, "sites": [["Sm", "4c", 0.1429, 0.25, 0.2011], ["Tm", "4c", 0.2694, 0.25, 0.957], ["S", "4c", 0.0121, 0.25, 0.3953], ["S", "4c", 0.1503, 0.25, 0.7848], ["S", "4c", 0.3745, 0.25, 0.5623]], "relaxed_in": "r²SCAN", "starting_structure": "a calculated one from the Alexandria database"}, "ground_state": {"method": "r²SCAN", "program": "our DFT code", "energy_above_hull_meV_per_atom": 9, "magnetic_order_without_4f_moments": "none"}, "notes_on_the_results": {"notes": ["Every transition is moved up by 0.45 eV, which makes the least direct gap 1.49 eV, as in HSE06. That is also its band gap, to within 0.02 eV.", "The transition across r²SCAN's least direct gap, at Γ, is forbidden or nearly so: its Kane energy 2|p|²/m is under 0.01 eV. The first transition at that point whose mean Kane energy is 1 eV or more lies 0.98 eV higher.", "Direct absorption that is under 1 per μm, but can still matter in a thick piece, begins at the least direct gap of 1.49 eV.", "Some polarisation reaches 1 per μm at 1.95 eV, and at 2.51 eV all of them do, a spread of 0.56 eV. By axis, it is first reached at 2.05 eV along a, 2.51 eV along b and 1.95 eV along c. In between, the strongest absorption falls back to 1.5 per μm, at 2.35 eV.", "Up to 8 eV, the mean ε₂, smoothed by 0.1 eV, has a peak of 11 at 6.1 eV.", "Light of 589 nm lies above the direct gap, so the index there is the real part of a complex one, which we haven't tested and which can change fast with the wavelength. The mean index rises by 0.1636 from 656 to 486 nm, for an Abbe number of 11.3, which doesn't count, since the crystal absorbs at or near those wavelengths.", "Sunlight (AM1.5G) offers 29.8 mA/cm² above the band gap of 1.48 eV, of which a film 500 nm thick on a mirror, with no reflection at its front, absorbs 12.2. With only the radiative loss of a perfect absorber with that gap, a film's efficiency would be 13.0%.", "The remaining notes are on the crystal's structure and ground state.", "At its size, the gap in r²SCAN is typically 20 to 40% too narrow, by our tests, and can be under half the real one."]}, "run_times": {"this_property": ["Our DFT code, HSE06 single point with band energies (20 atoms, 32 k-points, bands at 3 k-points): 4.3 min on 32 vCPUs (Intel Xeon).", "Our DFT code, r²SCAN single point with independent-particle optics (20 atoms, 40 k-points, 202 bands, k·p interpolation between the k-points): 3.2 min on 4 vCPUs (Intel Xeon).", "Our DFT code, r²SCAN single point with independent-particle optics (20 atoms, 40 k-points, 1 k-point for the optics, 69 empty bands): 63 s on 4 vCPUs (Intel Xeon).", "Together these used 2.6 vCPU-hours."]}}